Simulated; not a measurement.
{"formula": "BaMgAsF", "space_group": "P4/nmm", "property": "point defect", "of": {"defect": "La on Ba's site"}, "method": {"name": "HSE06 supercell at one k-point, with the atoms held where r²SCAN left them after a search in PBEsol, and corrected for its size", "program": "VASP 6.6.1, with our DFT code for the band gap and the permittivities, and pydefect 0.10.1 for the correction"}, "notes": ["Charges from +1 to −1 were calculated, in a supercell of 48 atoms whose images lie 9.8 Å apart. There, at one mean-value k-point, away from Γ, VASP relaxed nine defect structures with PBEsol, and then, with r²SCAN, the best at each charge that the defect held. A relaxation stops, often at its first step in the second functional, once it is predicted to gain under 4 meV more in the first or 8 meV in the second, and that gain is counted. One that runs out of steps may have up to 50 meV left. The size correction (after Kumagai and Oba) uses a static permittivity of 13.1 to 13.7 by axis.", "Only the nearest neighbours are listed, so longer bonds may be left out.", "The remaining notes are on the crystal's structure and ground state.", "The gap in r²SCAN is typically 20 to 30% too narrow, by our tests."], "caution": "Some of these results are doubtful; see the notes after them.", "structure": {"origin_choice": 2, "cell": {"a": 4.397, "c": 9.608}, "sites": [["Ba", "2c", 0.25, 0.25, 0.346], ["Mg", "2a", 0.75, 0.25, 0], ["As", "2c", 0.25, 0.25, 0.8401], ["F", "2b", 0.75, 0.25, 0.5]], "relaxed_in": "r²SCAN", "starting_structure": "a calculated one, made by putting other elements into a structure from the Materials Project or the Crystallography Open Database and relaxing it with the learned potential PET-OMat"}, "values": {"host_band_gap_eV": 2.2, "stable_charges": null, "transition_levels": [{"charges": "+1/0", "above_valence_band_eV": null, "below_conduction_band_eV": null}]}, "ground_state": {"method": "r²SCAN", "program": "our DFT code", "energy_above_hull_meV_per_atom": 0, "magnetic_order": "none"}, "notes_on_the_results": {"notes": ["VASP then ran HSE06 on three of the defect's structures and on the perfect cell, with the atoms held. Those are the states that were stable in r²SCAN or might become so, with any other spin that lay lowest in PBEsol but that neither of the two could hold, and the hybrid hasn't tested any other charge. The valence-band top is the perfect cell's highest level, moved by r²SCAN's step from its k-point to the true top, and the gap of 2.2 eV is HSE06's by our DFT code.", "The study in r²SCAN has these doubts. At a charge of 0 the electron settles on La, whose empty 4f levels r²SCAN puts too low, so that charge's energy and levels aren't settled. The hybrid ran only on its structures, so a level beside a charge of 0 isn't settled here either.", "As the Fermi level rises through the gap, the defect's charge seems to go from +1 to 0. (+1/0) isn't settled: at a charge of 0, the study in r²SCAN, with self-interaction taken out, traps its electron, and the hybrid binds it less than that study does, and by under 0.6 eV if at all, on a structure from that study. It isn't known whether the defect can turn negative.", "Counting from the valence-band top, the study from r²SCAN's energies, in the same gap, has (+1/0) at 1.79 eV. That study's energy at a charge of 0 isn't plain r²SCAN's, whose self-interaction tends to spread a carrier. The trapped electron's energy is taken from its orbital, as calculated in the same structure without that carrier. Not all of that study's levels are settled.", "At a charge of +1, it has 4 F at 2.40 Å and 4 As at 3.52 Å, where Ba had 4 F at 2.65 Å and 4 As at 3.59 Å.", "With self-interaction taken out, the study in r²SCAN traps an electron 0.41 eV from the conduction-band bottom, at a charge of 0. Methods can differ by half an eV or more on such a carrier, even on one structure.", "Where La has a partly filled d or f shell, its levels are less sure, since its structures and spins come from semilocal functionals, and a hybrid too can misplace such a shell. At a charge of −1 the extra electrons spread widely from each of the search's usual starting structures that settled in PBEsol, whose conduction band lies too low. So three distorted starting structures were relaxed again at a k-point where that band lies 0.38 eV higher. None gave a settled structure with those electrons localised in the gap. A DX centre isn't ruled out.", "These further numbers aren't settled. A state at a charge of 0 isn't counted, since a carrier is bound less than in r²SCAN with its self-interaction taken out. If it is counted, then by HSE06's own states, at +1 and 0, (+1/0) lies 0.04 eV inside the conduction band.", "No starting structure put a second electron into the first one's distortion, so a state with two may lie lower than any here, which would deepen its level or add one."], "on_the_method": {"known_error": "Twenty donors' levels were 0.13 eV from measured ones on average, but the eight deeper than 0.1 eV were 0.3 off and the worst 1.2."}}, "run_times": {"this_property": ["Our DFT code, r²SCAN single point (8 atoms, 64 k-points): 8 s on 4 vCPUs (AMD EPYC).", "Our DFT code, HSE06 single point (8 atoms, 64 k-points): 23 s on 16 vCPUs (AMD EPYC).", "Our DFT code, r²SCAN single point with band energies (8 atoms, 147 k-points, bands at 4 k-points): 8 s on 4 vCPUs (AMD EPYC).", "Our DFT code, r²SCAN DFPT Γ-point phonons, permittivity and Born charges with their ground state (8 atoms, 72 k-points, further k-points of its own for the field's response): 32 s on 16 vCPUs (AMD EPYC).", "pydefect, finite-size charge corrections, 19 runs: 2 to 4 s each on 4 vCPUs, summing to 59 s.", "Its runs, timed or not, include those on the perfect crystal, and the semilocal search for the defect's structures."]}}